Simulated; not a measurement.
{"formula": "W3Fe3C", "space_group": "Fd-3m", "property": "plasma frequency and Fermi velocity", "method": {"name": "r²SCAN", "program": "The DFT code and BoltzTraP2 26.3.1", "known_error": "In our tests on 28 metals, its plasma frequencies missed the measured ones by 13% in the median and were mostly too high, most of all in the magnets Fe and FeSn, at 1.7 and 2.6 times the measured."}, "notes": ["BoltzTraP2 interpolated the bands from 165 irreducible k-points. The sums over the Fermi surface are at 300 K, without spin–orbit coupling. The plasma frequency is Drude's, unscreened. All electrons are taken to have one mean free path λ, which isn't calculated. Correlations that make electrons heavier are left out.", "These are the figures of the magnetic order that is given, and can change much with that order.", "The remaining notes are on the crystal's structure and ground state.", "r²SCAN puts the magnetic metals Cr, Fe and Co too low in energy beside many of their compounds, so one that has been made can seem unstable, most of all where that element is among its competing phases.", "r²SCAN can give a metal moments that are too large, or that the real one lacks, and can choose the wrong order."], "structure": {"origin_choice": 2, "cell": {"a": 11.174}, "sites": [["W", "48f", 0.4313, 0.125, 0.125], ["Fe", "16c", 0, 0, 0], ["Fe", "32e", 0.2069, 0.2069, 0.2069], ["C", "16d", 0.5, 0.5, 0.5]], "relaxed_in": "r²SCAN", "starting_structure": "a calculated one from the Materials Project"}, "values": {"plasma_frequency_eV": 2.6, "rms_fermi_velocity_1e5_m_per_s": 2.16, "resistivity_times_mean_free_path_1e-16_ohm_m2": 17.1, "spin_polarisation_of_current_percent": 1}, "ground_state": {"method": "r²SCAN", "program": "dft", "energy_above_hull_meV_per_atom": 91, "magnetic_order": "ferromagnetic"}, "notes_on_the_results": {"notes": ["The mean plasma frequency is 1.85 eV for the majority spin and 1.83 eV for the minority spin, which add in squares. In these sums the two spins have 0.38 and 0.31 states per eV and atom, with root-mean-square velocities of 2.06 and 2.27 × 10⁵ m/s. With one relaxation time, the current's spin polarisation is 1%, in favour of the majority spin."]}, "run_times": {"this_property": ["r²SCAN single point with band energies, 10 runs (28 atoms, 7×7×7 k-mesh, spin-polarised): from 35 s (bands at 35 k-points) to 89 s (bands at 160 k-points) on 16 vCPUs (AMD EPYC), summing to 11 min.", "BoltzTraP2, band interpolation and Boltzmann transport, 4 runs (28 atoms): from 8 s (27 bands, 35 irreducible k-points) to 12 s (27 bands, 165 irreducible k-points) on 4 vCPUs (AMD EPYC), summing to 39 s.", "Together these used 3.0 vCPU-hours."]}}